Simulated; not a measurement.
{"formula": "Ba6NiPtAu2", "space_group": "R3", "property": "relaxed structure and formation energy", "method": {"name": "r²SCAN", "program": "our DFT code", "known_error": "On alloys and other crystals with few anions or none in our tests, it missed measured formation enthalpies by 0.05 eV per atom and volumes by 1.5% on average. Its competing phases and elements may have used any of our builds. Put on one zero, their energies agreed within 0.13 meV per atom in nine of ten, but about one magnetic run in fifty ended in another state."}, "notes": ["A learned potential took the relaxation's first steps, and DFT finished it. No distortion of lower symmetry was looked for, except any that an order of spins or orbitals brings, so the crystal may be unstable against one.", "The values with spin–orbit coupling rest on a further run, with no atom moved. All the others leave it out. In our tests on six compounds, our DFT code and VASP differed by 0.01 eV per atom on average in the coupling's effect on the formation energy.", "The hull is built from a list of measured and predicted phases of these elements, in the same method. Most of those were relaxed by a learned potential and then loosely by DFT, which in a few left the potential's cell as it was.", "In our tests the cohesive energies of 22 transition metals missed by 0.4 eV per atom on average, and a compound carries its elements' errors in proportion.", "The states at the Fermi level are averaged over about 0.1 eV.", "A label such as Ba1 counts that element's sites, in the structure's order.", "The formation energy is relative to bcc Ba, ferromagnetic fcc Ni, fcc Pt and fcc Au.", "Our list of phases has no other structure of this formula, so none was compared."], "structure": {"cell": {"a": 7.997, "c": 22.218}, "sites": [["Ba", "9b", 0.0061, 0.3646, 0], ["Ba", "9b", 0.0072, 0.6422, 0.4998], ["Ni", "3a", 0, 0, 0.7462], ["Pt", "3a", 0, 0, 0.2459], ["Au", "3a", 0, 0, 0.4293], ["Au", "3a", 0, 0, 0.9288]], "relaxed_in": "r²SCAN", "before_relaxation": {"source": "a calculated one from the Alexandria database", "space_group": "R3", "cell": {"a": 8.092, "c": 22.398}, "sites": [["Ba", "9b", 0.0057, 0.363, 0], ["Ba", "9b", 0.0062, 0.6431, 0.4999], ["Ni", "3a", 0, 0, 0.747], ["Pt", "3a", 0, 0, 0.2464], ["Au", "3a", 0, 0, 0.4288], ["Au", "3a", 0, 0, 0.9281]]}}, "values": {"formation_energy_eV_per_atom": -0.468, "energy_above_hull_meV_per_atom": 93, "cohesive_energy_eV_per_atom": 3.41, "band_gap_eV": 0.0, "states_at_fermi_level_per_eV_per_atom": 0.46, "unenhanced_sommerfeld_coefficient_mJ_per_K2_per_mol_of_atoms": 1.08, "density_g_per_cm3": 5.96, "volume_Å3_per_atom": 41.02, "magnetic_order": "none", "formation_energy_with_spin_orbit_eV_per_atom": -0.447, "band_gap_with_spin_orbit_eV": 0.0, "states_at_fermi_level_with_spin_orbit_per_eV_per_atom": 0.45, "dimensions_of_bonding": 3, "is_polar": true, "nearest_neighbours_Å": {"Ba–Ni": 3.14, "Ba–Pt": 3.15, "Ba–Au": 3.29}, "neighbours": {"Ba1": "1 Ni at 3.14 Å, 1 Pt at 3.18 Å and 2 Au at 3.30 Å", "Ba2": "1 Pt at 3.15 Å, 1 Ni at 3.17 Å and 2 Au at 3.29 Å", "Ni": "6 Ba (3 at 3.14 and 3 at 3.17 Å) [octahedron]", "Pt": "6 Ba (3 at 3.15 and 3 at 3.18 Å) [octahedron]", "Au1": "6 Ba (3 at 3.29 and 3 at 3.30 Å) [octahedron, angles 83 to 99°]", "Au2": "6 Ba (3 at 3.29 and 3 at 3.30 Å) [octahedron, angles 83 to 99°]"}, "lowest_mixture_of_other_formulas": [{"formula": "Ba3Au2", "space_group": "R-3", "share_of_atoms": 0.5, "formation_energy_eV_per_atom": -0.657, "structure_is_from": "the Materials Project"}, {"formula": "Ba3Pt", "space_group": "R-3", "share_of_atoms": 0.4, "formation_energy_eV_per_atom": -0.579, "structure_is_from": "our own calculations"}, {"formula": "Ni", "share_of_atoms": 0.1}], "energy_above_that_mixture_meV_per_atom": 93}, "notes_on_the_results": {"notes": ["No lower state came from starting with parallel spins."]}, "run_times": {"relaxation_and_ground_state": ["The learned potential PET-OMat, first guess at the structure, which DFT may not use (10 atoms): 9 s on 4 vCPUs (AMD EPYC).", "Our DFT code, r²SCAN single point, 2 runs (10 atoms): 22 s (98 k-points, light settings) and 35 s (25 k-points, spin-polarised) on 4 vCPUs.", "Our DFT code, r²SCAN single point, 2 runs (10 atoms, 98 k-points, spin-polarised, light settings): 16 to 29 s each on 16 vCPUs.", "Our DFT code, r²SCAN relaxation, 3 runs (10 atoms): from 14 s (4×4×4 k-mesh, 5 steps) to 23 s (245 k-points, 4 steps) on 16 vCPUs, summing to 58 s.", "Our DFT code, r²SCAN single point with band energies (10 atoms, 5×5×5 k-mesh, bands at 112 k-points): 25 s on 16 vCPUs (AMD EPYC).", "Our DFT code, r²SCAN single point with density of states (10 atoms, 4×4×4 k-mesh, 8×8×8 k-mesh for the density of states): 16 s on 16 vCPUs (AMD EPYC).", "Our DFT code, r²SCAN+SOC single point with density of states (10 atoms, 4×4×4 k-mesh, 8×8×8 k-mesh for the density of states): 65 s on 16 vCPUs (AMD EPYC).", "Together these used 60 vCPU-minutes."]}}